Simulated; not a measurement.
{"formula": "Li5CoF8", "space_group": "Cmmm", "property": "spin–orbit splittings at the band edges", "method": {"name": "r²SCAN with spin–orbit coupling", "program": "dft", "known_error": "In our tests on 11 semiconductors with no atom heavier than tellurium, r²SCAN's split-off energies were typically 5% under the measured ones (in Carrier and Wei, arXiv:cond-mat/0403409), while its gaps are usually too narrow, and its spin splittings have had only one test against measurement (Sakano et al., arXiv:1205.3005)."}, "notes": ["The bands, and so the gap, were made self-consistent with spin–orbit coupling, with no atom moved.", "The crystal has an inversion, which with time reversal keeps every level twofold, so no band's spins are split.", "Coordinates of k are in the reciprocal axes of the conventional cell.", "The remaining notes are on the crystal's structure and ground state.", "In a compound of low-spin Fe, Co or Ni without moments, the gap in r²SCAN+U can be too wide as well as too narrow."], "caution": "Some of these results are doubtful; see the notes after them.", "structure": {"cell": {"a": 5.677, "b": 8.097, "c": 5.759}, "sites": [["Li", "2a", 0, 0, 0], ["Li", "8m", 0.25, 0.25, 0.2304], ["Co", "2d", 0, 0, 0.5], ["F", "4i", 0, 0.2364, 0], ["F", "4j", 0, 0.2274, 0.5], ["F", "8o", 0.2229, 0, 0.2688]], "relaxed_in": "r²SCAN+U (U = 2.3 eV on Co)", "starting_structure": "a calculated one, made by putting other elements into a structure from the Materials Project or the Crystallography Open Database and relaxing it with the learned potential PET-OMat"}, "values": {"r²SCAN_gap_without_the_coupling_eV": 2.68, "r²SCAN_gap_with_the_coupling_eV": 2.66, "valence_top_at": "zone-boundary point k = (0.5, 0.5, 0.5)", "conduction_bottom_at": "zone-boundary point k = (0, 1, 0)", "valence_spin_splitting_meV": 0, "valence_spin_splitting_coefficient_α_eV_Å": 0, "conduction_spin_splitting_meV": 0, "conduction_spin_splitting_coefficient_α_eV_Å": 0}, "ground_state": {"method": "r²SCAN+U", "program": "dft", "energy_above_hull_meV_per_atom": 30, "magnetic_order": "none"}, "notes_on_the_results": {"notes": ["Without the coupling, the valence edge at the zone-boundary point k = (0.5, 0.5, 0.5) has three levels within 197 meV. With it, the second pair of levels there lies 175 meV lower than the first, and the third 239 meV lower. The closest fit to one threefold level has a split-off energy of 111 meV, with the reverse of the coupling's sign in p orbitals. That doesn't count as a value, since unrelated levels can fit an energy so far under their spread by chance.", "Without the coupling, the conduction edge isn't a threefold level that lies clear of the other bands, so it gets no split-off energy."]}, "run_times": {"this_property": ["r²SCAN single point, 2 runs (14 atoms): 9 s (72 k-points) and 16 s (300 k-points) on 4 vCPUs (Intel Xeon).", "r²SCAN single point with band energies, 2 runs (14 atoms, 72 k-points): 10 s (bands at 27 k-points) and 16 s (bands at 92 k-points) on 4 vCPUs (Intel Xeon).", "r²SCAN+SOC single point with band energies (14 atoms, 72 k-points, with a search for the band edges over many further k-points): 10 s on 16 vCPUs (Intel Xeon).", "Together these used 6.1 vCPU-minutes."]}}